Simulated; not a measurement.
{"formula": "Ag2SbBr6", "space_group": "Pnnm", "property": "orbital make-up of the electronic states", "method": {"name": "r²SCAN+rVV10, with Löwdin's projections of the states", "program": "our DFT code", "known_error": "In our tests on 61 crystals, our DFT code and VASP agreed within 0.05 eV on a centre and 1 point on a share nine times in ten, but another choice of orbitals often changes a share by 10 to 60% of itself, and typically moves a centre by 0.1 eV, or by 0.3 for an early metal's d and 0.7 for a metal's p."}, "notes": ["Our DFT code projects the states on free atoms' orbitals, made orthogonal by Löwdin's method, and our own script averages over energy, so counts and shares are approximate.", "A shell's centre is the mean energy of the middle 80% of its filled states, over all its element's atoms, and its marks are the means around their 10% and 90% points. Its count includes its share of the bonds, so a formally empty shell has one too.", "Energies are from the Fermi level, and states are counted down to −12 eV, or −17 for Sb 5s, Sb 5p and Br 4p. A shell may have gaps between its marks, so its centre is a mean and needn't be a level. Weight in a distant band can pull a mark far out, and the centre too.", "Densities of states are of both spins, and are converged to about 5%, except beside narrow peaks and in dips. Those at the Fermi level are averaged over about 0.1 eV, so beside a steep edge they take in its tail.", "The rest of the states lies in shells that aren't named, such as most elements' outer s, or in no orbital, as between the atoms. Most metals' empty p shells aren't projected on, so their neighbours' counts and shares take in part of that weight.", "These states are calculated without spin–orbit coupling, which would split Br 4p and Sb 5p."], "caution": "The crystal's structure or ground state is in some doubt; see the notes after the results.", "values": {"filled_shells": {"Ag 4d": {"electrons_per_atom": 9.8, "centre_eV": -2.77, "lower_mark_eV": -4.0, "upper_mark_eV": -1.0}, "Sb 5s": {"electrons_per_atom": 1.9, "centre_eV": -8.32, "lower_mark_eV": -12.7, "upper_mark_eV": -0.7}, "Sb 5p": {"electrons_per_atom": 2.2, "centre_eV": null, "lower_mark_eV": null, "upper_mark_eV": -2.5}, "Br 4p": {"electrons_per_atom": 5.4, "centre_eV": -2.52, "lower_mark_eV": -4.5, "upper_mark_eV": -0.7}}, "states_at_the_fermi_level_per_eV_per_atom": 0.8, "mean_states_per_eV_per_atom_in_ranges_from_the_fermi_level": {"−1.5 to 0 eV": 0.89, "−0.3 to 0 eV": 0.73, "0 to 0.3 eV": 0.37, "0 to 1.5 eV": 0.074}, "shares_at_the_fermi_level_percent": {"Br 4p": 68, "Ag 4d": 20, "Sb 5s": 11, "the rest": 1}, "states_at_the_fermi_level_per_eV_per_atom_of_its_element": {"Ag 4d": 0.71, "Sb 5s": 0.8, "Sb 5p": 0.022, "Br 4p": 0.81}}, "structure": {"cell": {"a": 6.342, "b": 6.82, "c": 11.945}, "sites": [["Ag", "4e", 0, 0, 0.1671], ["Sb", "2c", 0, 0.5, 0], ["Br", "4g", 0.2562, 0.1745, 0], ["Br", "8h", 0.247, 0.6657, 0.1649]], "relaxed_in": "r²SCAN+rVV10", "starting_structure": "a calculated one from the Alexandria database"}, "ground_state": {"method": "r²SCAN+rVV10", "program": "our DFT code", "energy_above_hull_meV_per_atom": 22, "magnetic_order": "none"}, "notes_on_the_results": {"notes": ["Part of Sb 5p lies far down, among the s bands, which pull its lower mark down to −14.3 eV, and can pull its centre too, which comes out at −5.27 eV, so neither is given as a value.", "Within 1.5 eV of the Fermi level the density of states, per eV and atom and averaged over about 0.1 eV, is highest (1.25) at −1.30 eV. Within 1.5 eV of the Fermi level it is lowest (0.000) at the upper end of that range.", "The remaining notes are on the crystal's structure and ground state.", "In our runs, under 1% of the halogen-rich crystals that began from a measured structure were metals without moments. So the real crystal may distort, split its valences or take moments, and have a gap, though HSE06 seldom opened one in such a metal's own structure."]}, "run_times": {"this_property": ["Our DFT code, r²SCAN+rVV10 single point with density of states (18 atoms, 90 k-points, 660-point k-mesh for the density of states): 86 s on 16 vCPUs (Intel Xeon)."]}}